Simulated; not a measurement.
{"formula": "SrY2TiN4", "space_group": "Cmcm", "property": "lattice thermal conductivity", "of": {"temperature_K": 300}, "method": {"name": "harmonic phonons by finite displacements in r²SCAN", "program": "Our DFT code for the forces and phonopy 4.13 for the interpolation, with our own scripts for the force constants and sums", "known_error": "In our tests of r²SCAN, 11 of 136 crystals with a measured structure had an imaginary mode, and in 7 crystals whose lowest mode was at 20i to 73i cm⁻¹, VASP's lay within 9 cm⁻¹ of it."}, "notes": ["Wavevectors q are in the reciprocal axes of the conventional cell.", "The remaining notes are on the crystal's structure and ground state.", "The gap in r²SCAN is typically 20 to 30% too narrow, by our tests."], "values": {"conductivity_W_per_m_K": null}, "structure": {"cell": {"a": 3.462, "b": 11.939, "c": 11.866}, "sites": [["Sr", "4c", 0, 0.1016, 0.25], ["Y", "8f", 0, 0.3708, 0.0381], ["Ti", "4c", 0, 0.8324, 0.25], ["N", "4a", 0, 0, 0], ["N", "4c", 0, 0.4155, 0.25], ["N", "8f", 0, 0.2576, 0.6214]], "relaxed_in": "r²SCAN", "starting_structure": "a calculated one from the Alexandria database"}, "ground_state": {"method": "r²SCAN", "program": "our DFT code", "energy_above_hull_meV_per_atom": 83, "magnetic_order": "none"}, "notes_on_the_results": {"notes": ["No conductivity was calculated, since the Boltzmann equation needs every phonon to be real.", "There are imaginary modes at 1 of the 6 wavevectors that were calculated. The lowest calculated mode is 11i cm⁻¹ at q = (1/2, 1/2, 0). It has 89% of its kinetic energy on Sr and 11% on N, and moves the atoms mostly along c. Sr moves furthest. So the crystal would probably distort at 0 K, unless zero-point motion prevents it. Heat can make such a structure stable, which harmonic phonons can't show."]}, "run_times": {"this_property": ["Our DFT code, r²SCAN single point (16 atoms, 96 k-points): 20 s on 4 vCPUs (Intel Xeon).", "Our DFT code, r²SCAN single point, 70 runs: from 8 s (16 atoms, 96 k-points) to 82 s (32 atoms, 48 k-points) on 16 vCPUs, summing to 26 min.", "Our DFT code, r²SCAN DFPT permittivity and Born charges with their ground state (16 atoms, 80 k-points, further k-points of its own for the field's response): 28 s on 16 vCPUs (AMD EPYC).", "phonopy, phonon spectrum and thermal properties from given force constants (16 atoms): 4 s on 4 vCPUs (AMD EPYC).", "phonopy, phonon density of states from given force constants (16 atoms): 3 s on 4 vCPUs (AMD EPYC).", "Together these used 7.2 vCPU-hours."]}}